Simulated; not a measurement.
{"formula": "Rb6SeI2Br2", "space_group": "C2/m", "property": "electric field gradients and quadrupole couplings", "method": {"name": "r²SCAN+rVV10", "program": "dft", "known_error": "In our tests on 74 crystals, 83 quadrupole couplings of various elements lay typically 10% from the measured ones, and within 25% four times in five, though small ones can be far off."}, "notes": ["The gradients are for atoms at rest. Vzz is the tensor's principal value of largest size. A coupling is the size of eQVzz/h, for the isotope's tabulated quadrupole moment Q (Stone, IAEA, INDC(NDS)-0833, 2021). A site's number counts its element's sites in the structure's order.", "Spin–orbit coupling is left out, which can move the gradients at and beside I. In our tests it moved some heavy elements' by next to nothing, and Bi's in Bi₂Se₃ by over half.", "The remaining notes are on the crystal's structure and ground state.", "The gap in r²SCAN+rVV10 is typically 20 to 30% too narrow, by our tests."], "caution": "Some of these results are doubtful; see the notes after them.", "values": {"sites": {"Rb1": {"Vzz_1e21_V_per_m2": -0.37, "asymmetry": 0.01, "isotope": "87Rb", "quadrupole_coupling_size_MHz": 1.2, "highest_NQR_line_MHz": 0.599}, "Rb2": {"Vzz_1e21_V_per_m2": -5.09, "asymmetry": 0.82, "isotope": "87Rb", "quadrupole_coupling_size_MHz": 16.4, "highest_NQR_line_MHz": 9.09}, "Se": {"Vzz_1e21_V_per_m2": 3.16, "asymmetry": 0.38}, "I": {"Vzz_1e21_V_per_m2": 1.11, "asymmetry": 0.4, "isotope": "127I", "quadrupole_coupling_size_MHz": 18.5, "highest_NQR_line_MHz": 5.4}, "Br": {"Vzz_1e21_V_per_m2": 1.05, "asymmetry": 0.05, "Vzz_axis": "at 78° to its shortest bond (to Rb)", "isotope": "79Br", "quadrupole_coupling_size_MHz": 7.87, "highest_NQR_line_MHz": 3.94}}}, "structure": {"cell": {"a": 8.683, "b": 14.879, "c": 8.826, "beta": 109.42}, "sites": [["Rb", "4i", 0.2316, 0, 0.7762], ["Rb", "8j", 0.2238, 0.168, 0.2108], ["Se", "2a", 0, 0, 0], ["I", "4h", 0, 0.1763, 0.5], ["Br", "4g", 0, 0.3419, 0]], "relaxed_in": "r²SCAN+rVV10", "starting_structure": "a calculated one from the Alexandria database"}, "ground_state": {"method": "r²SCAN+rVV10", "program": "dft", "energy_above_hull_meV_per_atom": 59, "magnetic_order": "none"}, "notes_on_the_results": {"notes": ["By Löwdin's projections, Br's p orbital along the axis of Vzz holds 1.93 electrons, and the two across it 1.93 each on average. These counts move charge from anions to cations, so they compare only between sites with like neighbours, and to about 0.03 electron. In our tests an imbalance of under 0.2 electron followed the gradient poorly.", "Where the asymmetry is near 1, Vzz's sign and axis say little."]}, "run_times": {"this_property": ["r²SCAN+rVV10 single point with electric field gradients (11 atoms, 84 k-points): 22 s on 16 vCPUs (Intel Xeon).", "r²SCAN+rVV10 single point (11 atoms, 84 k-points): 19 s on 16 vCPUs (Intel Xeon).", "Together these used 11 vCPU-minutes."]}}